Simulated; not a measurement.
{"formula": "AgBiOS", "space_group": "P4/nmm", "property": "Seebeck coefficient against doping and temperature", "of": {"carriers": "electrons"}, "method": {"name": "Boltzmann equation at a constant relaxation time, on r²SCAN's bands with spin–orbit coupling", "program": "The DFT code and BoltzTraP2 26.3.1", "known_error": "In our tests on 18 doped crystals with gaps under 1 eV in r²SCAN, it missed 76 measured coefficients by 24 μV/K in the median, and nine in ten by under 100. Our checks add no k-points between the lines that a note describes, so a value can occasionally be off by several times what they show, above all where many bands cross near an edge, as in a supercell."}, "notes": ["Each mass is that of one parabolic band with as many electrons and the same conductivity or Seebeck coefficient. Those are of the electrons alone, and count the undoped crystal's own among them.", "The values without an axis are for grains of all orientations side by side.", "While one sign of carrier conducts, the coefficient depends on how the relaxation time changes with energy, and not on its length. The second set of values has scattering in proportion to the density of states, which in doped crystals missed measurements by more, nearly always falling short, and sometimes had the wrong sign.", "Doping only moves the Fermi level in the static crystal's bands, which is crude at 10²¹ per cm³. Phonon drag and polarons are left out, and whether the crystal can be so doped or so heated isn't calculated.", "The remaining notes are on the crystal's structure and ground state.", "r²SCAN puts Cu's and Ag's filled d levels too high, so such a compound's gap is typically 0.6 to 1.1 eV too narrow, and can close.", "With spin–orbit coupling a gap in r²SCAN is usually too narrow, so it needn't be nearer the real one than the gap without."], "caution": "Some of these results are doubtful; see the notes after them.", "structure": {"origin_choice": 2, "cell": {"a": 3.941, "c": 9.201}, "sites": [["Ag", "2a", 0.75, 0.25, 0], ["Bi", "2c", 0.25, 0.25, 0.3648], ["O", "2b", 0.75, 0.25, 0.5], ["S", "2c", 0.25, 0.25, 0.8015]], "relaxed_in": "r²SCAN", "starting_structure": "a calculated one, made by putting other elements into a structure from the Materials Project or the Crystallography Open Database and relaxing it with the learned potential PET-OMat"}, "values": {"net_doping_per_cm3": [1e+18, 1e+19, 1e+20, 1e+21], "seebeck_coefficient_microvolt_per_K": {"300 K": [-330, -151, -55, null], "600 K": [-428, -242, -104, null], "900 K": [-258, -298, -146, null]}, "seebeck_coefficient_with_scattering_by_density_of_states_microvolt_per_K": {"300 K": [-278, -104, -3, null], "600 K": [-363, -174, -37, null], "900 K": [-350, -225, -71, null]}, "seebeck_coefficient_by_axis_microvolt_per_K": {"a": {"300 K": [-332, -153, -62, null], "600 K": [-435, -250, -113, null], "900 K": [-255, -308, -155, null]}, "c": {"300 K": [-323, -142, -17, null], "600 K": [-402, -211, -46, null], "900 K": [-274, -249, -79, null]}}, "conductivity_over_relaxation_time_1e18_per_ohm_m_s": {"300 K": [0.097, 0.92, 7.0, null], "600 K": [0.086, 0.83, 6.7, null], "900 K": [0.18, 0.76, 6.4, null]}, "conductivity_over_relaxation_time_by_axis_1e18_per_ohm_m_s": {"a": {"300 K": [0.11, 1.1, 9.0, null], "600 K": [0.1, 0.99, 8.8, null], "900 K": [0.23, 0.95, 8.4, null]}, "c": {"300 K": [0.067, 0.63, 3.2, null], "600 K": [0.053, 0.49, 2.7, null], "900 K": [0.089, 0.38, 2.3, null]}}, "undoped_seebeck_coefficient_microvolt_per_K": {"600 K": -203, "900 K": -159}, "undoped_seebeck_coefficient_with_scattering_by_density_of_states_microvolt_per_K": {"600 K": -560, "900 K": -370}, "undoped_seebeck_coefficient_by_axis_microvolt_per_K": {"a": {"600 K": -179, "900 K": -149}, "c": {"600 K": -310, "900 K": -213}}, "undoped_conductivity_over_relaxation_time_1e18_per_ohm_m_s": {"600 K": 0.009, "900 K": 0.15}, "undoped_conductivity_over_relaxation_time_by_axis_1e18_per_ohm_m_s": {"a": {"600 K": 0.011, "900 K": 0.19}, "c": {"600 K": 0.005, "900 K": 0.07}}, "undoped_carriers_of_each_sign_per_cm3": {"600 K": 7.5e+16, "900 K": 1.5e+18}, "fermi_level_above_the_conduction_band_bottom_eV": {"300 K": [-0.03, 0.05, 0.22, null], "600 K": [-0.13, 0.0, 0.2, null], "900 K": [-0.19, -0.06, 0.17, null]}, "conductivity_mass_in_electron_masses": {"300 K": [0.29, 0.31, 0.4, null], "600 K": [0.33, 0.34, 0.42, null], "900 K": [0.38, 0.38, 0.44, null]}, "seebeck_mass_in_electron_masses": {"300 K": [0.28, 0.28, 0.4, null], "600 K": [0.31, 0.32, 0.41, null], "900 K": [0.35, 0.36, 0.42, null]}, "highest_power_factor_over_relaxation_time_1e10_W_per_m_K2_s": {"300 K": 2.3, "600 K": 7.3, "900 K": 14}, "doping_at_that_power_factor_per_cm3": {"300 K": 1e+20, "600 K": 1e+20, "900 K": 2e+20}, "seebeck_coefficient_at_that_power_factor_microvolt_per_K": {"300 K": -49, "600 K": -93, "900 K": -118}, "with_a_coefficient_of_at_least_100_microvolt_per_K": {"highest_power_factor_over_relaxation_time_1e10_W_per_m_K2_s": {"300 K": 2.1, "600 K": 7.3}, "doping_at_that_power_factor_per_cm3": {"300 K": 1e+19, "600 K": 1e+20}, "seebeck_coefficient_at_that_power_factor_microvolt_per_K": {"300 K": -133, "600 K": -101}}, "gap_of_these_bands_eV": 0.69}, "ground_state": {"method": "r²SCAN", "program": "dft", "energy_above_hull_meV_per_atom": 11, "magnetic_order": "none"}, "notes_on_the_results": {"notes": ["The undoped crystal's own electrons and holes change the coefficient by 10 μV/K or more up to 10¹⁸ per cm³ at 900 K, and the second set's often at heavier doping and lower temperature too. Those values hang on the gap, and on giving electrons and holes the same relaxation time. r²SCAN usually makes a gap too narrow. HSE06 gives these bands a gap of 1.12 eV.", "The bands have a gap of 0.69 eV, against a gap of 0.90 eV without spin–orbit coupling.", "Within 0.3 eV of their bottom, the conduction bands have minima at Z (one valley). Valleys with a barrier of under 15 meV between them count as one. Where two bands cross, the interpolation can make the crossing look like a valley.", "The sums count the calculated bands' states within 1.2 eV of the band edges, with BoltzTraP2's limit on the Fermi function's argument (fd._FD_XMAX) set to 60. For the second set, our script finds the mean squared velocity at each energy in bins of 0.005 meV, on up to eight randomly shifted k-meshes.", "BoltzTraP2 interpolated the bands from 978 k-points that symmetry leaves distinct, and misses further points near the edges by about 1 meV. The crystal's lattice planes lie up to 9.2 Å apart, so each k-point near a band edge was put on a line of 16 across the zone, at right angles to those planes. As a check, the sums were repeated with lines of half as many, and with a Fourier series that is smoother from one line to the next, each time with other random shifts. That changes the given tables of Seebeck coefficients and conductivities by 1% or less, with a coefficient's size taken as at least 86 μV/K and at most 500.", "The undoped values hang on the gap, and the coefficient above all on the assumption that electrons and holes have the same relaxation time. At 600 K they hold only for a perfect crystal, since a real one's defects can outnumber so few carriers. At 300 K so few carriers cross the gap that they aren't given.", "A null Seebeck coefficient at one doping is where the Fermi level would lie over 0.5 eV beyond the gap, which wasn't calculated.", "The highest power factor is sought among the dopings of 10¹⁷ to 10²¹ per cm³ that give the coefficient the carriers' own sign, and leave the Fermi level within 0.5 eV of the gap. At 300 and 600 K its coefficient is under 100 μV/K in size, so the carriers' own conduction of heat would leave a poor thermoelectric.", "The remaining notes are on the crystal's structure and ground state.", "The crystal lies 11 meV per atom above another structure of this formula, one from our own calculations in space group Pcca."]}, "run_times": {"this_property": ["r²SCAN+SOC single point with band energies, 3 runs (8 atoms, 128 k-points): from 12 s (bands at 40 k-points) to 20 s (bands at 139 k-points) on 16 vCPUs (AMD EPYC), summing to 49 s.", "r²SCAN+SOC single point with band energies, 3 runs (8 atoms, 128 k-points): from 2.2 min (bands at 242 k-points) to 3.1 min (bands at 243 k-points) on 4 vCPUs (Intel Xeon), summing to 8.4 min.", "BoltzTraP2, band interpolation and Boltzmann transport, 3 runs (8 atoms, 6 bands): from 9 s (516 irreducible k-points) to 15 s (978 irreducible k-points) on 4 vCPUs (AMD EPYC), summing to 37 s.", "BoltzTraP2, band interpolation and search for valleys (8 atoms, 6 bands, 256 irreducible k-points): 2 s on 4 vCPUs (Intel Xeon).", "Together these used 49 vCPU-minutes."]}}